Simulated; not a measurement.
{"formula": "Hf9Mo4As", "space_group": "P6_3/mmc", "property": "relaxed structure and formation energy", "method": {"name": "r²SCAN", "program": "dft", "known_error": "On alloys and other crystals with few anions or none in our tests, it missed measured formation enthalpies by 0.05 eV per atom and volumes by 1.5% on average. Its competing phases and elements may have used any of our builds. Put on one zero, their energies agreed within 0.13 meV per atom in nine of ten, but about one magnetic run in fifty ended in another state."}, "notes": ["A learned potential took the relaxation's first steps, and DFT finished it. No distortion of lower symmetry was looked for, except any that an order of spins or orbitals brings, so the crystal may be unstable against one.", "The values with spin–orbit coupling rest on a further run, with no atom moved. All the others leave it out.", "The hull is built from a list of measured and predicted phases of these elements, in the same method. Most of those were relaxed by a learned potential and then loosely by DFT, which in a few left the potential's cell as it was.", "In our tests the cohesive energies of 22 transition metals missed by 0.4 eV per atom on average, and a compound carries its elements' errors in proportion.", "The states at the Fermi level are averaged over about 0.1 eV.", "A label such as Hf1 counts that element's sites, in the structure's order.", "Our list of phases has no other structure of this formula, so none was compared."], "structure": {"cell": {"a": 8.673, "c": 8.631}, "sites": [["Hf", "6h", 0.5405, 0.081, 0.25], ["Hf", "12k", 0.1958, 0.3916, 0.0444], ["Mo", "2a", 0, 0, 0], ["Mo", "6h", 0.8905, 0.781, 0.25], ["As", "2c", "1/3", "2/3", 0.25]], "relaxed_in": "r²SCAN", "before_relaxation": {"source": "a calculated one from the Materials Project", "space_group": "P6_3/mmc", "cell": {"a": 8.658, "c": 8.632}, "sites": [["Hf", "6h", 0.5407, 0.0814, 0.25], ["Hf", "12k", 0.1957, 0.3914, 0.0444], ["Mo", "2a", 0, 0, 0], ["Mo", "6h", 0.8901, 0.7802, 0.25], ["As", "2c", "1/3", "2/3", 0.25]]}}, "values": {"formation_energy_eV_per_atom": -0.286, "energy_above_hull_meV_per_atom": 0, "cohesive_energy_eV_per_atom": 6.19, "band_gap_eV": 0.0, "states_at_fermi_level_per_eV_per_atom": 0.53, "unenhanced_sommerfeld_coefficient_mJ_per_K2_per_mol_of_atoms": 1.24, "density_g_per_cm3": 12.2, "volume_Å3_per_atom": 20.08, "magnetic_order": "none", "formation_energy_with_spin_orbit_eV_per_atom": -0.289, "band_gap_with_spin_orbit_eV": 0.0, "states_at_fermi_level_with_spin_orbit_per_eV_per_atom": 0.52, "dimensions_of_bonding": 3, "is_polar": false, "nearest_neighbours_Å": {"Mo–Mo": 2.71, "Hf–As": 2.72, "Hf–Mo": 2.85}, "neighbours": {"Hf1": "2 Mo at 2.92 Å, 1 As at 3.11 Å and 10 Hf (4 at 3.22, 4 at 3.27 and 2 at 3.28 Å)", "Hf2": "1 As at 2.72 Å, 4 Mo (1 at 2.85, 1 at 2.97 and 2 at 3.11 Å) and 9 Hf at 3.04 to 3.58 Å", "Mo1": "6 Mo at 2.71 Å and 6 Hf at 2.97 Å [icosahedron]", "Mo2": "4 Mo (2 at 2.71 and 2 at 2.85 Å) and 8 Hf (2 at 2.85, 2 at 2.92 and 4 at 3.11 Å) [icosahedron]", "As": "9 Hf (6 at 2.72 and 3 at 3.11 Å)"}, "lowest_mixture_of_other_formulas": [{"formula": "HfMo2", "space_group": "Fd-3m", "share_of_atoms": 0.429, "formation_energy_eV_per_atom": -0.166, "structure_is_from": "the Materials Project"}, {"formula": "Hf3As", "space_group": "C2/c", "share_of_atoms": 0.286, "formation_energy_eV_per_atom": -0.719, "structure_is_from": "the Materials Project"}, {"formula": "Hf", "share_of_atoms": 0.286}], "energy_above_that_mixture_meV_per_atom": -10}, "notes_on_the_results": {"notes": ["The formation energy is relative to hcp Hf, bcc Mo and black As (not its usual form).", "The relaxed crystal is itself among the listed phases, one from the Materials Project, and the Materials Project or the COD lists a sample in its space group.", "No lower state came from starting with parallel or opposed spins."]}, "run_times": {"relaxation_and_ground_state": ["The learned potential PET-MAD, first guess at the structure, which DFT may not use (28 atoms): 14 s on 4 vCPUs (AMD EPYC).", "r²SCAN single point, 2 runs (28 atoms): 36 s (4×4×4 k-mesh, light settings) and 42 s (3×3×3 k-mesh, spin-polarised) on 4 vCPUs (AMD EPYC).", "r²SCAN single point, 9 runs: from 19 s (28 atoms, 4×4×4 k-mesh, spin-polarised, light settings) to 1.8 min (56 atoms, 32 k-points, spin-polarised, light settings) on 16 vCPUs (AMD EPYC), summing to 5.9 min.", "r²SCAN relaxation (28 atoms, 5×5×5 k-mesh, 5 steps): 33 s on 16 vCPUs (AMD EPYC).", "r²SCAN single point with band energies (28 atoms, 5×5×5 k-mesh, bands at 58 k-points): 65 s on 16 vCPUs (AMD EPYC).", "r²SCAN single point with density of states (28 atoms, 4×4×4 k-mesh, 8×8×8 k-mesh for the density of states): 33 s on 16 vCPUs (AMD EPYC).", "r²SCAN+SOC single point with density of states (28 atoms, 4×4×4 k-mesh, 8×8×8 k-mesh for the density of states): 2.2 min on 16 vCPUs (AMD EPYC).", "Together these used 2.8 vCPU-hours."]}}